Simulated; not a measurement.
{"formula": "Ti4Co2Zn5", "space_group": "P2/m", "property": "electric field gradients and quadrupole couplings", "method": {"name": "r²SCAN", "program": "dft", "known_error": "In our tests on 74 crystals, none a known magnet or with a U, 83 quadrupole couplings lay typically 10% from the measured ones, but small ones can be far off, and in four salts with nearly degenerate d orbitals Fe's Mössbauer splittings were mostly 1.6 to 3 times too large."}, "notes": ["The gradients are for atoms at rest. Vzz is the tensor's principal value of largest size. A coupling is the size of eQVzz/h, for the isotope's tabulated quadrupole moment Q (Stone, IAEA, INDC(NDS)-0833, 2021). A site's number counts its element's sites in the structure's order.", "The gradients are those of the magnetic state, whose order, uneven filling of the orbitals or slight distortion can give a site a gradient or an asymmetry that the structure's symmetry forbids. Where it makes a site's atoms differ, the largest is given. An NQR line leaves out the hyperfine field of that order, which would split it.", "The remaining notes are on the crystal's structure and ground state.", "r²SCAN puts the magnetic metals Cr, Fe and Co too low in energy beside many of their compounds, so one that has been made can seem unstable, most of all where that element is among its competing phases.", "r²SCAN can give a metal moments that are too large, or that the real one lacks, and can choose the wrong order."], "caution": "Some of these results are doubtful; see the notes after them.", "structure": {"cell": {"a": 6.669, "b": 2.881, "c": 8.394, "beta": 93}, "sites": [["Ti", "2m", 0.2725, 0, 0.5514], ["Ti", "2m", 0.3456, 0, 0.1364], ["Co", "2n", 0.4299, 0.5, 0.3573], ["Zn", "1b", 0, 0.5, 0], ["Zn", "2n", 0.0507, 0.5, 0.312], ["Zn", "2n", 0.303, 0.5, 0.8427]], "relaxed_in": "r²SCAN", "starting_structure": "a calculated one from the Alexandria database"}, "values": {"sites": {"Ti1": {"Vzz_1e21_V_per_m2": 1.25, "asymmetry": 0.28, "isotope": "49Ti", "quadrupole_coupling_size_MHz": 7.44, "highest_NQR_line_MHz": 1.58}, "Ti2": {"Vzz_1e21_V_per_m2": 1.57, "asymmetry": 0.28, "isotope": "49Ti", "quadrupole_coupling_size_MHz": 9.37, "highest_NQR_line_MHz": 1.99}, "Co": {"Vzz_1e21_V_per_m2": 5.9, "asymmetry": 0.38, "Vzz_axis": "along b", "isotope": "59Co", "quadrupole_coupling_size_MHz": 59.9, "highest_NQR_line_MHz": 12.6}, "Zn1": {"Vzz_1e21_V_per_m2": -9.84, "asymmetry": 0.61, "isotope": "67Zn", "quadrupole_coupling_size_MHz": 29.0, "highest_NQR_line_MHz": 8.19}, "Zn2": {"Vzz_1e21_V_per_m2": -6.54, "asymmetry": 0.53, "isotope": "67Zn", "quadrupole_coupling_size_MHz": 19.3, "highest_NQR_line_MHz": 5.51}, "Zn3": {"Vzz_1e21_V_per_m2": -4.8, "asymmetry": 0.82, "isotope": "67Zn", "quadrupole_coupling_size_MHz": 14.2, "highest_NQR_line_MHz": 3.86}}}, "ground_state": {"method": "r²SCAN", "program": "dft", "energy_above_hull_meV_per_atom": 108, "magnetic_order": "antiferromagnetic"}, "notes_on_the_results": {"notes": ["By Löwdin's projections, Co's d orbitals hold 7.92 electrons, and dxy + dx²−y² − (dxz + dyz)/2 − dz² is +0.08, with z along the axis of Vzz. These counts move charge from anions to cations, so they compare only between sites with like neighbours, and to about 0.03 electron. A positive imbalance makes Vzz more positive, but uneven p orbitals, which aren't counted, often outweigh it.", "At Ti1, Ti2, Zn1, Zn2 and Zn3, a coarser mesh of k-points may change the gradient by up to a quarter, or by 0.04 × 10²¹ V/m² where it is small.", "Where the asymmetry is near 1, Vzz's sign and axis say little."]}, "run_times": {"this_property": ["r²SCAN single point with electric field gradients, 2 runs (22 atoms, spin-polarised): 94 s (270 k-points) and 3.0 min (612 k-points) on 16 vCPUs (AMD EPYC).", "r²SCAN single point (22 atoms, 288 k-points, spin-polarised): 1.9 min on 16 vCPUs (AMD EPYC).", "Together these used 1.7 vCPU-hours."]}}